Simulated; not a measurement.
{"formula": "Mg2GaNbN4", "space_group": "Pmn2_1", "property": "relaxed structure and formation energy", "method": {"name": "r²SCAN", "program": "dft", "known_error": "On compounds other than oxides and halides in our tests, it missed measured formation enthalpies by 0.06 eV per atom and volumes by 1.6% on average. Its competing phases and elements may have used any of our builds. Put on one zero, their energies agreed within 0.13 meV per atom in nine of ten, but about one magnetic run in fifty ended in another state."}, "notes": ["A learned potential took the relaxation's first steps, and DFT finished it. No distortion of lower symmetry was looked for, except any that an order of spins or orbitals brings, so the crystal may be unstable against one.", "The hull is built from a list of measured and predicted phases of these elements, in the same method. Most of those were relaxed by a learned potential and then loosely by DFT, which in a few left the potential's cell as it was.", "In our tests the cohesive energies of 22 transition metals missed by 0.4 eV per atom on average, and a compound carries its elements' errors in proportion.", "A label such as N1 counts that element's sites, in the structure's order.", "The formation energy is relative to hcp Mg, α-Ga, bcc Nb and N₂ molecules.", "Our list of phases has no other structure of this formula, so none was compared.", "The gap in r²SCAN is typically 20 to 30% too narrow, by our tests."], "values": {"formation_energy_eV_per_atom": -1.035, "energy_above_hull_meV_per_atom": 60, "cohesive_energy_eV_per_atom": 5.02, "band_gap_eV": 3.38, "gap_is_direct": false, "least_direct_gap_eV": 3.47, "density_g_per_cm3": 4.39, "volume_Å3_per_atom": 12.64, "magnetic_order": "none", "dimensions_of_bonding": 3, "is_polar": true, "nearest_neighbours_Å": {"Nb–N": 1.93, "Ga–N": 1.96, "Mg–N": 2.07}, "neighbours": {"Mg": "4 N at 2.07 to 2.11 Å [MgN₄ tetrahedron, angles 106 to 116°]", "Ga": "4 N at 1.96 Å [GaN₄ tetrahedron, angles 107 to 116°]", "Nb": "4 N (2 at 1.93 and 2 at 1.97 Å) [NbN₄ tetrahedron, angles 107 to 114°]", "N1": "1 Nb at 1.93 Å, 1 Ga at 1.96 Å and 2 Mg at 2.07 Å", "N2": "1 Nb at 1.93 Å, 1 Ga at 1.96 Å and 2 Mg at 2.08 Å", "N3": "1 Ga at 1.96 Å, 1 Nb at 1.97 Å and 2 Mg at 2.09 and 2.11 Å"}, "shortest_distances_of_other_pairs_Å": {"Mg–Ga": 3.22, "Mg–Nb": 3.23, "Ga–Nb": 3.23, "Mg–Mg": 3.26}, "lowest_mixture_of_other_formulas": [{"formula": "Mg2NbN3", "space_group": "C2/c", "share_of_atoms": 0.75, "formation_energy_eV_per_atom": -1.241, "structure_is_from": "the Materials Project"}, {"formula": "GaN", "space_group": "P6_3mc", "share_of_atoms": 0.25, "formation_energy_eV_per_atom": -0.653, "structure_is_from": "the Materials Project"}], "energy_above_that_mixture_meV_per_atom": 60}, "structure": {"cell": {"a": 6.632, "b": 5.84, "c": 5.222}, "sites": [["Mg", "4b", 0.2498, 0.1668, 0], ["Ga", "2a", 0, 0.333, 0.4939], ["Nb", "2a", 0, 0.6601, 0.9944], ["N", "2a", 0, 0.3489, 0.1196], ["N", "2a", 0, 0.6484, 0.6242], ["N", "4b", 0.249, 0.8201, 0.0956]], "relaxed_in": "r²SCAN", "before_relaxation": {"source": "a calculated one from the Alexandria database", "space_group": "Pmn2_1", "cell": {"a": 6.692, "b": 5.887, "c": 5.288}, "sites": [["Mg", "4b", 0.2499, 0.1675, 0], ["Ga", "2a", 0, 0.3328, 0.4947], ["Nb", "2a", 0, 0.6608, 0.995], ["N", "2a", 0, 0.3488, 0.1212], ["N", "2a", 0, 0.6484, 0.6254], ["N", "4b", 0.2493, 0.8211, 0.0973]]}}, "notes_on_the_results": {"notes": ["Through its 4 N, Mg shares corners with 4 Mg (Mg–N–Mg 102 to 107°), 4 Ga and 4 Nb. Through its 4 N, Ga shares corners with 8 Mg and 4 Nb. Through its 4 N, Nb shares corners with 8 Mg and 4 Ga.", "No moments survive from a start with parallel spins.", "The band gap is indirect, from a point near k = (0, 0, 0.4) to a point near k = (0, 0.33, 0). The least direct gap lies at a point near k = (0, 0.32, 0). Here k is in the reciprocal axes of the conventional cell."]}, "run_times": {"relaxation_and_ground_state": ["The learned potential PET-MAD, first guess at the structure, which DFT may not use (16 atoms): 12 s on 4 vCPUs (AMD EPYC).", "r²SCAN single point, 2 runs (16 atoms): 15 s (48 k-points, spin-polarised) and 20 s (200 k-points) on 4 vCPUs (AMD EPYC).", "r²SCAN relaxation (16 atoms, 48 k-points, 5 steps): 16 s on 4 vCPUs (AMD EPYC).", "r²SCAN single point with band energies (16 atoms, 48 k-points, bands at 92 k-points): 13 s on 16 vCPUs (AMD EPYC).", "r²SCAN single point with band energies, 2 runs (16 atoms, 48 k-points): 13 s (bands at 18 k-points) and 14 s (bands at 25 k-points) on 4 vCPUs (AMD EPYC).", "Together these used 9.5 vCPU-minutes."]}}